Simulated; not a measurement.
{"formula": "KLiWS4", "space_group": "P2_1/m", "property": "relaxed structure and formation energy", "method": {"name": "r²SCAN+rVV10", "program": "dft"}, "notes": ["The values with spin–orbit coupling rest on a further run, with no atom moved. All the others leave it out.", "The hull is built from a list of measured and predicted phases of these elements, in the same method. Most of those were relaxed by a learned potential and then loosely by DFT, which in a few left the potential's cell as it was.", "In our tests the cohesive energies of 22 transition metals missed by 0.4 eV per atom on average, and a compound carries its elements' errors in proportion.", "A label such as S1 counts that element's sites, in the structure's order.", "The formation energy is relative to bcc K, bcc Li, bcc W and orthorhombic S₈.", "Our list of phases has no other structure of this formula, so none was compared.", "The gap in r²SCAN+rVV10 is typically 20 to 30% too narrow, by our tests."], "structure": {"cell": {"a": 6.048, "b": 7.052, "c": 8.661, "beta": 106.62}, "sites": [["K", "2e", 0.2391, 0.25, 0.4115], ["Li", "2e", 0.2159, 0.25, 0.8704], ["W", "2e", 0.6912, 0.25, 0.806], ["S", "2e", 0.8716, 0.25, 0.6175], ["S", "2e", 0.9458, 0.25, 0.0422], ["S", "4f", 0.4647, 0.0026, 0.7797]], "relaxed_in": "r²SCAN+rVV10", "before_relaxation": {"source": "a calculated one from the Alexandria database", "space_group": "P2_1/m", "cell": {"a": 6.071, "b": 7.645, "c": 8.936, "beta": 105.02}, "sites": [["K", "2e", 0.24, 0.25, 0.39], ["Li", "2e", 0.202, 0.25, 0.8321], ["W", "2e", 0.6888, 0.25, 0.7926], ["S", "2e", 0.8604, 0.25, 0.6012], ["S", "2e", 0.9531, 0.25, 0.0133], ["S", "4f", 0.4658, 0.0188, 0.7763]]}}, "values": {"formation_energy_eV_per_atom": -1.023, "energy_above_hull_meV_per_atom": 65, "cohesive_energy_eV_per_atom": 4.34, "band_gap_eV": 1.82, "gap_is_direct": false, "least_direct_gap_eV": 1.92, "density_g_per_cm3": 3.36, "volume_Å3_per_atom": 25.28, "magnetic_order": "none", "formation_energy_with_spin_orbit_eV_per_atom": -1.015, "band_gap_with_spin_orbit_eV": 1.82, "least_direct_gap_with_spin_orbit_eV": 1.92, "dimensions_of_bonding": 3, "is_polar": false, "nearest_neighbours_Å": {"W–S": 2.18, "Li–S": 2.5, "K–S": 3.18}, "neighbours": {"K": "9 S at 3.18 to 3.73 Å and 1 W at 3.72 Å [2 more S at 4.47 Å]", "Li": "4 S (1 at 2.50, 1 at 2.55 and 2 at 2.57 Å) [LiS₄, with angles of 86, 90, 98 and 136°]", "W": "4 S (1 at 2.18, 2 at 2.19 and 1 at 2.21 Å) [WS₄ tetrahedron]", "S1": "1 W at 2.21 Å, 1 Li at 2.55 Å and 4 K (1 at 3.22, 2 at 3.58 and 1 at 3.73 Å)", "S2": "1 W at 2.18 Å, 1 Li at 2.50 Å and 1 K at 3.18 Å", "S3": "1 W at 2.19 Å, 1 Li at 2.57 Å and 2 K at 3.29 and 3.55 Å"}, "shortest_distances_of_other_pairs_Å": {"Li–W": 3.06}, "lowest_mixture_of_other_formulas": [{"formula": "K2WS4", "space_group": "Pnma", "share_of_atoms": 0.5, "formation_energy_eV_per_atom": -1.136, "structure_is_from": "the Materials Project"}, {"formula": "Li2S", "space_group": "Fm-3m", "share_of_atoms": 0.214, "formation_energy_eV_per_atom": -1.511, "structure_is_from": "the Materials Project"}, {"formula": "WS2", "space_group": "P6_3/mmc", "share_of_atoms": 0.214, "formation_energy_eV_per_atom": -0.916, "structure_is_from": "the Materials Project"}, {"formula": "S", "share_of_atoms": 0.071}], "energy_above_that_mixture_meV_per_atom": 65}, "notes_on_the_results": {"notes": ["DFT reaches this structure both by itself and after a learned potential has taken the relaxation's first steps. No distortion of lower symmetry was looked for, except any that an order of spins or orbitals brings, so the crystal may be unstable against one.", "Through its 4 S, Li shares edges with 2 W. Through its 4 S, W shares edges with 2 Li. That count leaves out K.", "No moments survive from a start with parallel spins.", "The band gap is indirect, from the zone-boundary point k = (0.5, 0, −0.5) to Γ. The least direct gap lies at Γ. Here k is in the reciprocal axes of the conventional cell."], "on_the_method": {"known_error": "On compounds with a large volume per atom in our tests, it missed measured formation enthalpies by 0.06 eV per atom and volumes by 1.7% on average. Its competing phases and elements may have used any of our builds. Put on one zero, their energies agreed within 0.13 meV per atom in nine of ten, but about one magnetic run in fifty ended in another state."}}, "run_times": {"relaxation_and_ground_state": ["The learned potential PET-MAD, first guess at the structure, which DFT may not use (14 atoms): 19 s on 4 vCPUs (AMD EPYC).", "r²SCAN+rVV10 single point, 3 runs (14 atoms, 24 k-points): from 15 s to 27 s (spin-polarised) on 4 vCPUs (Intel Xeon), summing to 58 s.", "r²SCAN+rVV10 single point (14 atoms, 120 k-points): 15 s on 16 vCPUs (Intel Xeon).", "r²SCAN+rVV10 relaxation, 3 runs (14 atoms): from 5 s (24 k-points, 2 steps) to 15 s (20 k-points, 6 steps) on 16 vCPUs (Intel Xeon), summing to 33 s.", "r²SCAN+rVV10 single point with band energies (14 atoms, 24 k-points, bands at 87 k-points): 6 s on 16 vCPUs (Intel Xeon).", "r²SCAN+rVV10 single point with band energies (14 atoms, 24 k-points, bands at 10 k-points): 18 s on 4 vCPUs (Intel Xeon).", "r²SCAN+rVV10+SOC single point with band energies (14 atoms, 24 k-points, bands at 14 k-points): 16 s on 16 vCPUs (Intel Xeon).", "Together these used 25 vCPU-minutes."]}}